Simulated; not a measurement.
{"material": "amorphous Ge₄₈As₂₀S₂₀Se₁₂", "family": "selector and phase-change alloys", "design": {"base": "Ge", "second": "S", "second_percent": 20, "third": "Se", "third_percent": 12, "fourth": "As", "fourth_percent": 20}, "nominal_atomic_percent": {"As": 20.0, "Ge": 48.0, "S": 20.0, "Se": 12.0}, "method": "One cell of this glass, which learned potentials quenched from the melt and DFT then relaxed. One cell's values scatter about the glass's. The melts were cooled under a load, which was chosen to bring six trial glasses near their measured densities. So fast a quench leaves more disorder than a real glass has, and the composition may really crystallise or unmix. VASP then calculated the cells in r²SCAN+rVV10 at one k-point, without spin. A cell counts as relaxed if no force is over 0.15 eV/Å. A learned potential proposes how the ions follow a strain or a field, and directions in which it slides are pinned. That can leave one cell's modulus a fifth too high. The moduli are Voigt's averages, an upper bound. Neighbours are counted within 0.4 Å of the sum of their covalent radii but not across four-membered rings, and their means are over the atoms. The mean bond length averages each kind of bond's median. The formation energy is from the elements' crystals and molecules, whose runs had their own cutoff and k-meshes, with no correction. The electrons' responses are plain r²SCAN's. The spectrum is of independent electrons on a finer mesh, with the empty bands raised by HSE06's shift. Tauc's line is fitted where α is 100,000 to 400,000 per cm. The index is at 1550 nm, from that spectrum alone. The index leaves out the defects' absorption, below the Tauc gap or under 0.25 eV in r²SCAN. A nearly gapless cell's index can be a fifth from the others'.", "check_against_measurements": {"summary": "Against measurements on chalcogenide films and glasses, this method's mean error, and its root-mean-square error in a change, were: density 3% low and 4% (32 cases, and 1 with no value); Young's modulus 14% low and 20% (32 cases); index 7% high and 11% (18 cases); dielectric constant κ 4% high and 24% (8 cases, and 2 with no value); Tauc gap 22% low and 29% (27 cases). Over amorphous materials of all sorts, they were 1% high and 2% for 50 bond lengths, and 1% high and 13% for 53 coordination numbers. Between like materials the Tauc gap did no better than predicting no change. There were too few cases to judge dielectric constant κ. No formation energy or thermal conductivity was compared.", "properties": {"density": {"bar": "met", "least_change_taken_as_resolved": "10%"}, "Young's modulus": {"bar": "missed, with an error in a change of 20%, against a bar of 13% and 44% for predicting no change", "least_change_taken_as_resolved": "22%"}, "refractive index": {"bar": "missed, with an error in a change of 11%, against a bar of 3.5% and 22% for predicting no change", "least_change_taken_as_resolved": "13%"}, "mean bond length": {"bar": "missed, with an error in a change of 2.7% among films, against a bar of 2% and 22% for predicting no change", "least_change_taken_as_resolved": "4%"}, "mean coordination number": {"bar": "missed, with an error in a change of 13% (15% among films), against a bar of 10% and 69% for predicting no change", "least_change_taken_as_resolved": "17%"}}, "failed": {"Tauc gap, between like materials": "an error in a change of 29%, against a bar of 9% and 24% for predicting no change"}}, "atoms_in_the_cell": {"As": 20, "Ge": 48, "S": 20, "Se": 12}, "density_g_per_cm3": 4.421, "youngs_modulus_gpa": 37.451, "mean_coordination": 3.14, "mean_bond_length_angstrom": 2.437, "formation_energy_ev_per_atom": -0.054, "static_dielectric_constant": 17.452, "refractive_index": 3.646, "tauc_gap_ev": 0.823, "bulk_modulus_gpa": 26.872, "shear_modulus_gpa": 14.771, "electronic_dielectric_constant": 11.52, "hse06_gap_between_levels_at_gamma_ev": 1.139, "failures": [], "structure_from_the_learned_potential": {"cubic_cell_side_angstrom": 13.549, "positions_angstrom": {"As": [[3.95, 7.933, 2.823], [13.356, 8.763, 4.553], [2.921, 10.22, 2.958], [2.66, 6.049, 12.155], [12.705, 4.476, 10.984], [2.204, 1.735, 11.854], [11.284, 9.829, 3.875], [9.644, 9.826, 0.642], [1.131, 10.491, 6.677], [5.956, 12.696, 4.139], [4.709, 6.643, 10.355], [1.689, 9.508, 10.425], [4.099, 4.066, 1.244], [1.528, 11.521, 8.897], [3.25, 11.105, 11.461], [6.237, 10.57, 0.773], [6.977, 6.097, 13.113], [1.952, 0.6, 0.465], [4.282, 12.969, 5.916], [3.965, 11.996, 9.179]], "Ge": [[0.738, 8.567, 0.715], [9.41, 7.842, 4.213], [0.027, 12.443, 5.548], [5.845, 2.433, 11.591], [1.973, 4.359, 6.904], [3.356, 8.247, 9.16], [4.903, 9.908, 8.257], [10.651, 7.631, 0.126], [6.399, 1.539, 3.651], [4.645, 9.504, 12.767], [3.202, 10.839, 5.363], [5.786, 5.632, 8.406], [4.359, 0.268, 0.662], [6.278, 8.638, 2.291], [8.838, 5.371, 7.872], [7.581, 2.606, 13.401], [6.121, 3.456, 5.259], [9.013, 12.802, 5.657], [2.124, 2.704, 1.705], [13.13, 7.332, 2.607], [2.369, 0.651, 5.022], [12.182, 7.451, 6.293], [9.343, 10.535, 7.051], [10.637, 4.083, 12.277], [9.302, 6.136, 12.21], [9.826, 3.131, 3.189], [13.118, 3.963, 5.115], [8.254, 9.054, 10.648], [11.442, 2.476, 8.903], [4.47, 3.996, 7.066], [6.263, 8.005, 11.674], [11.229, 3.258, 1.03], [9.651, 12.93, 9.409], [1.905, 6.689, 7.851], [3.165, 7.828, 0.425], [11.65, 10.84, 1.657], [0.37, 5.447, 12.864], [7.394, 10.148, 8.606], [6.965, 12.27, 11.967], [0.035, 4.096, 1.413], [10.33, 0.331, 11.764], [3.719, 3.717, 12.414], [5.672, 2.197, 1.419], [11.239, 12.221, 4.602], [8.572, 5.142, 4.363], [4.693, 11.843, 2.153], [6.764, 2.093, 9.248], [13.388, 2.232, 11.644]], "S": [[8.28, 0.306, 13.115], [8.256, 3.621, 6.16], [7.366, 12.367, 9.25], [8.632, 1.198, 3.309], [5.012, 0.203, 11.979], [1.209, 12.894, 3.63], [11.292, 12.901, 2.424], [0.674, 5.438, 3.165], [7.708, 7.07, 1.486], [7.173, 6.921, 7.255], [7.32, 4.426, 9.569], [6.389, 4.986, 3.658], [11.682, 2.37, 4.254], [12.728, 0.861, 9.987], [4.649, 2.145, 8.266], [10.011, 8.296, 6.548], [4.768, 9.433, 6.068], [9.787, 2.498, 10.834], [11.42, 5.461, 5.664], [11.146, 6.463, 1.98]], "Se": [[9.979, 0.788, 7.485], [9.691, 7.22, 10.126], [2.829, 2.733, 4.04], [2.064, 4.736, 9.349], [7.528, 9.409, 4.163], [9.768, 10.522, 11.894], [12.245, 1.275, 0.06], [10.875, 10.906, 8.841], [0.212, 10.882, 0.573], [0.743, 0.863, 6.75], [13.19, 7.476, 8.406], [12.861, 7.694, 12.48]]}}, "structure_relaxed_by_dft": {"cubic_cell_side_angstrom": 13.516, "positions_angstrom": {"As": [[3.939, 7.899, 2.882], [13.322, 8.765, 4.57], [2.888, 10.17, 2.981], [2.689, 6.0, 12.109], [12.728, 4.47, 10.922], [2.251, 1.718, 11.805], [11.266, 9.913, 3.909], [9.675, 9.785, 0.556], [0.98, 10.499, 6.673], [5.895, 12.616, 4.265], [4.773, 6.622, 10.325], [1.632, 9.45, 10.452], [4.116, 3.986, 1.241], [1.429, 11.451, 8.927], [3.182, 11.083, 11.489], [6.222, 10.512, 0.829], [6.965, 6.129, 13.09], [1.985, 0.553, 0.426], [4.211, 12.872, 6.013], [3.865, 11.961, 9.175]], "Ge": [[0.757, 8.505, 0.754], [9.44, 7.888, 4.141], [13.487, 12.534, 5.591], [5.892, 2.399, 11.555], [1.96, 4.33, 6.899], [3.32, 8.207, 9.197], [4.853, 9.868, 8.28], [10.683, 7.575, 0.118], [6.267, 1.495, 3.749], [4.611, 9.483, 12.787], [3.105, 10.763, 5.398], [5.801, 5.656, 8.359], [4.39, 0.226, 0.69], [6.275, 8.592, 2.346], [8.867, 5.37, 7.83], [7.647, 2.502, 13.378], [6.059, 3.474, 5.25], [8.942, 13.165, 5.49], [2.121, 2.651, 1.691], [13.126, 7.292, 2.638], [2.368, 0.682, 5.088], [12.123, 7.429, 6.297], [9.258, 10.549, 6.791], [10.663, 4.065, 12.227], [9.295, 6.109, 12.172], [9.797, 3.118, 3.219], [13.075, 3.924, 5.171], [8.258, 9.055, 10.566], [11.461, 2.516, 8.868], [4.462, 4.053, 7.046], [6.282, 8.052, 11.661], [11.172, 3.22, 1.013], [9.569, 12.992, 9.291], [1.874, 6.686, 7.821], [3.173, 7.762, 0.45], [11.639, 10.824, 1.658], [0.422, 5.336, 12.868], [7.376, 10.134, 8.514], [6.977, 12.165, 11.882], [0.011, 4.028, 1.471], [10.415, 0.228, 11.652], [3.755, 3.697, 12.363], [5.726, 2.145, 1.456], [11.191, 12.348, 4.578], [8.46, 5.204, 4.278], [4.673, 11.782, 2.225], [6.703, 2.063, 9.166], [13.389, 2.207, 11.567]], "S": [[8.334, 0.218, 13.019], [8.217, 3.635, 6.053], [7.292, 12.358, 9.281], [8.55, 1.101, 3.438], [5.073, 0.132, 11.965], [1.163, 12.957, 3.666], [11.28, 12.911, 2.356], [0.757, 5.437, 3.183], [7.73, 7.047, 1.517], [7.197, 6.919, 7.17], [7.309, 4.394, 9.513], [6.27, 4.987, 3.605], [11.672, 2.325, 4.243], [12.722, 0.829, 9.892], [4.565, 2.143, 8.208], [9.972, 8.215, 6.549], [4.602, 9.276, 6.098], [9.808, 2.472, 10.797], [11.366, 5.45, 5.602], [11.16, 6.4, 1.972]], "Se": [[9.762, 1.054, 7.47], [9.639, 7.164, 10.046], [2.911, 2.702, 4.039], [2.044, 4.759, 9.351], [7.506, 9.437, 4.182], [9.912, 10.443, 11.749], [12.281, 1.287, 0.018], [10.829, 11.063, 8.575], [0.253, 10.827, 0.606], [0.787, 0.917, 6.869], [13.122, 7.462, 8.423], [12.889, 7.597, 12.456]]}}, "run_times": ["melt and quench on a learned NEP in LAMMPS, and an anneal on PET-MAD-S 1.6, 6 runs (100 atoms): 921 to 1,142 s each on 4 vCPUs (AMD EPYC, Intel Xeon).", "r²SCAN+rVV10 relaxation in VASP, 6 runs (100 atoms): 892 to 1,723 s each on 16 vCPUs (AMD EPYC).", "r²SCAN response to a field in VASP, 3 runs (100 atoms): 1,568 to 5,791 s each on 16 vCPUs (AMD EPYC, Intel Xeon).", "r²SCAN+rVV10 force constants in VASP, 3 runs (100 atoms): 419 to 710 s each on 16 vCPUs (AMD EPYC, Intel Xeon).", "r²SCAN+rVV10 elastic constants in VASP, 6 runs (100 atoms): 644 to 1,249 s each on 16 vCPUs (AMD EPYC, Intel Xeon).", "HSE06 levels in VASP, 4 runs (100 atoms): 186 to 247 s each on 16 vCPUs (AMD EPYC).", "r²SCAN optical spectrum in VASP, 4 runs (100 atoms): 369 to 727 s each on 16 vCPUs (AMD EPYC).", "r²SCAN response to a field in VASP, with no result: 141 s on 16 vCPUs (AMD EPYC)."]}